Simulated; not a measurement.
{"formula": "Cs3PuO4(OH)2·3H2O", "space_group": "C2/c", "property": "orbital make-up of the electronic states", "method": {"name": "r²SCAN+U (U = 1 eV on Pu), with Löwdin's projections of the states", "program": "dft", "known_error": "We haven't tested it with a U on an f shell, and without a U another choice of orbitals often changes a share by 10 to 60% of itself, and typically moves a centre by 0.1 eV, or by 0.3 for an early metal's d and 0.7 for a metal's p."}, "notes": ["The DFT code projects the states on free atoms' orbitals, made orthogonal by Löwdin's method, and our own script averages over energy, so counts and shares are approximate.", "A shell's centre is the mean energy of the middle 80% of its filled states, over all its element's atoms, and its marks are the means around their 10% and 90% points. Its count includes its share of the bonds, so a formally empty shell has one too.", "What a shell has below the lowest energy that is counted, as in the 2s bands of N, O and F, is left out, so its count can be short.", "Energies are from the valence-band top, and states are counted down to −12 eV, or −17 for Cs 5p. A shell may have gaps between its marks, so its centre is a mean and needn't be a level. Weight in a distant band can pull a mark far out, and the centre too.", "The U lowers the filled states of the shell that it acts on and raises the empty ones, so these figures depend on its size.", "In reality the 5f states of Pu are much changed by spin–orbit coupling and by correlation, which are left out, so their figures are only a rough guide.", "The shares of the highest filled and the lowest empty state are means over any states that are degenerate with them. Those within 0.3 eV can differ, since a flatter band nearby can outweigh that state.", "The rest of the states lies in shells that aren't named, such as most elements' outer s, or in no orbital, as between the atoms. Most metals' empty p shells aren't projected on, so their neighbours' counts and shares take in part of that weight.", "The empty d shell of Cs isn't projected on, so the other atoms' shares take in part of that weight.", "The d shell of Pu is wide enough to take in part of the neighbours' states, so its weight in the filled states can be too high.", "These states are calculated without spin–orbit coupling, which would split Cs 5p.", "The remaining notes are on the crystal's structure and ground state.", "With spin–orbit coupling a gap in r²SCAN+U is usually too narrow, so it needn't be nearer the real one than the gap without.", "r²SCAN+U can choose the wrong magnetic order, or give one to a crystal that really has none."], "caution": "The crystal's structure or ground state is in some doubt; see the notes after the results.", "structure": {"cell": {"a": 12.556, "b": 11.458, "c": 8.012, "beta": 92.01}, "sites": [["Cs", "4e", 0, 0.0643, 0.25], ["Cs", "8f", 0.1986, 0.4093, 0.4529], ["Pu", "4c", 0.25, 0.25, 0], ["O", "4e", 0, 0.5207, 0.25], ["O", "8f", 0.0717, 0.1831, 0.5827], ["O", "8f", 0.0779, 0.3423, -0.0063], ["O", "8f", 0.187, 0.1237, 0.8841], ["O", "8f", 0.2228, 0.1801, 0.2029], ["H", "8f", 0.0139, 0.2418, 0.5641], ["H", "8f", 0.0303, 0.426, 0.8383], ["H", "8f", 0.0593, 0.3843, 0.0932], ["H", "8f", 0.0973, 0.1872, 0.6985]], "relaxed_in": "r²SCAN+U (U = 1 eV on Pu)", "starting_structure": "a measured one from the Crystallography Open Database"}, "values": {"filled_shells": {"Cs 5p": {"electrons_per_atom": 5.9, "centre_eV": -6.55, "lower_mark_eV": -7.0, "upper_mark_eV": -5.7}, "Pu 6d": {"electrons_per_atom": 1.7, "centre_eV": -3.0, "lower_mark_eV": -5.8, "upper_mark_eV": -2.1}, "Pu 5f": {"electrons_per_atom": 4.8, "centre_eV": -1.39, "lower_mark_eV": -2.7, "upper_mark_eV": -0.2}, "O 2p": {"electrons_per_atom": 4.8, "centre_eV": -2.5, "lower_mark_eV": -6.4, "upper_mark_eV": -0.6}, "H 1s": {"electrons_per_atom": 0.4, "centre_eV": -6.58, "lower_mark_eV": -7.9, "upper_mark_eV": -3.8}}, "shares_within_0.3_eV_of_the_valence_band_top_percent": {"O 2p": 75, "Pu 5f": 18, "the rest": 7}, "shares_within_0.3_eV_of_the_conduction_band_bottom_percent": {"Pu 5f": 76, "O 2p": 20, "the rest": 4}, "shares_of_the_highest_filled_state_percent": {"O 2p": 63, "Pu 5f": 27, "the rest": 10}, "shares_of_the_lowest_empty_state_percent": {"Pu 5f": 77, "O 2p": 18, "H 1s": 1, "the rest": 4}, "other_spins_edge_below_the_valence_band_top_eV": 0.19, "other_spins_edge_above_the_conduction_band_bottom_eV": 0.09, "top_and_bottom_have_opposite_spins": true}, "ground_state": {"method": "r²SCAN+U", "program": "dft", "energy_above_hull_meV_per_atom": 0, "magnetic_order": "ferromagnetic", "kind_of_order_is_decided_in_this_method": false}, "notes_on_the_results": {"notes": ["The highest energy at which Cs 5p holds most of the states is −5.96 eV, and the next band begins 0.20 eV above that.", "The remaining notes are on the crystal's structure and ground state.", "The ground state's moments on plutonium are the spins alone, without the orbital moments that spin–orbit coupling brings. The real moments on plutonium, and their order, may be quite different, or they may vanish.", "The magnetic order is undecided, since the lowest states are too close to rank with confidence.", "The electrons with a U may settle in several states, and this is the lowest that a search found in this cell."]}, "run_times": {"this_property": ["r²SCAN+U single point with density of states (42 atoms, 3×3×3 k-mesh, 7×7×7 k-mesh for the density of states, spin-polarised): 2.5 min on 16 vCPUs (AMD EPYC)."]}}